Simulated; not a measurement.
{"formula": "Ca2Cu", "space_group": "Pnma", "property": "Bader charges", "method": {"name": "r²SCAN+rVV10, with Bader's analysis of the density", "program": "our DFT code", "known_error": "In our tests on over 100 crystals, our DFT code's and VASP's mean charges of an element differed by 0.01 e in the median, and by about 0.3 e at most, in perchlorates, where our DFT code's match a calculation with all the electrons."}, "notes": ["A Bader charge is not an oxidation state: in a salt it's usually smaller, and in an alloy it also counts how the atoms share the space.", "Our own script averages the atoms' charges, and gives any maximum of the density on a bond between two like atoms of a non-metal or metalloid to those atoms.", "Electrons between the atoms, as in an electride, count as an atom's unless the density has a maximum there."], "caution": "Some of these results are doubtful; see the notes after them.", "values": {"mean_charges_e": {"Ca": null, "Cu": -1.76}, "mean_basin_volumes_Å3": {"Ca": 23.3, "Cu": 38.2}, "electrons_outside_the_atoms_per_formula_unit": null}, "structure": {"cell": {"a": 6.051, "b": 4.129, "c": 14.455}, "sites": [["Ca", "4c", 0.1324, 0.25, 0.1646], ["Ca", "4c", 0.365, 0.25, 0.9091], ["Cu", "4c", 0.3953, 0.25, 0.5153]], "relaxed_in": "r²SCAN+rVV10", "starting_structure": "a calculated one from the Materials Project"}, "ground_state": {"method": "r²SCAN+rVV10", "program": "our DFT code", "energy_above_hull_meV_per_atom": 0, "magnetic_order": "none"}, "notes_on_the_results": {"notes": ["The density has maxima away from the nuclei, whose 0.26 electrons per formula unit belong to no atom.", "Some are so faint that a small change of the density could remove them. Ca has +1.01 e with them and about +0.88 without, so its charge is not settled.", "The basins leave out 6% of the cell, where the density is under 0.001 electrons per bohr³ or belongs to no atom."]}, "run_times": {"this_property": ["Our DFT code, r²SCAN+rVV10 single point with Bader charges (12 atoms, 252 k-points): 11 s on 16 vCPUs (AMD EPYC)."]}}